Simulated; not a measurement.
{"formula": "Mg2SnO4", "space_group": "Pbam", "property": "orbital make-up of the electronic states", "method": {"name": "r²SCAN, with Löwdin's projections of the states", "program": "our DFT code", "known_error": "In our tests on 61 crystals, our DFT code and VASP agreed within 0.05 eV on a centre and 1 point on a share nine times in ten, but another choice of orbitals often changes a share by 10 to 60% of itself, and typically moves a centre by 0.1 eV, or by 0.3 for an early metal's d and 0.7 for a metal's p."}, "notes": ["Our DFT code projects the states on free atoms' orbitals, made orthogonal by Löwdin's method, and our own script averages over energy, so counts and shares are approximate.", "A shell's centre is the mean energy of the middle 80% of its filled states, over all its element's atoms, and its marks are the means around their 10% and 90% points. Its count includes its share of the bonds, so a formally empty shell has one too.", "What a shell has below the lowest energy that is counted, as in the 2s bands of N, O and F, is left out, so its count can be short.", "Energies are from the valence-band top, and states are counted down to −12 eV, or −17 for Sn 5s. A shell may have gaps between its marks, so its centre is a mean and needn't be a level. Weight in a distant band can pull a mark far out, and the centre too.", "The shares of the highest filled and the lowest empty state are means over any states that are degenerate with them. Those within 0.3 eV can differ, since a flatter band nearby can outweigh that state.", "These states are calculated without spin–orbit coupling, which would split Sn 5p.", "The remaining notes are on the crystal's structure and ground state.", "The gap in r²SCAN is typically 20 to 30% too narrow, by our tests."], "caution": "Some of these results are doubtful; see the notes after them.", "structure": {"cell": {"a": 5.149, "b": 9.828, "c": 3.069}, "sites": [["Mg", "4g", 0.0191, 0.288, 0], ["Sn", "2b", 0, 0, 0.5], ["O", "4g", 0.2097, 0.0886, 0], ["O", "4h", 0.2196, 0.8243, 0.5]], "relaxed_in": "r²SCAN", "starting_structure": "a calculated one from the Alexandria database"}, "values": {"filled_shells": {"Sn 5s": {"electrons_per_atom": 0.6, "centre_eV": -5.98, "lower_mark_eV": -7.6, "upper_mark_eV": -4.6}, "Sn 5p": {"electrons_per_atom": 0.9, "centre_eV": -3.47, "lower_mark_eV": -4.5, "upper_mark_eV": -1.9}, "O 2p": {"electrons_per_atom": 5.3, "centre_eV": -1.91, "lower_mark_eV": -4.5, "upper_mark_eV": -0.5}}, "shares_within_0.3_eV_of_the_valence_band_top_percent": {"O 2p": 97, "the rest": 2}, "shares_within_0.3_eV_of_the_conduction_band_bottom_percent": {"Sn 5s": 26, "O 2p": 13, "Sn 5p": 1, "the rest": 60}, "shares_of_the_highest_filled_state_percent": {"O 2p": 99, "the rest": 1}, "shares_of_the_lowest_empty_state_percent": {"Sn 5s": 26, "O 2p": 10, "the rest": 64}}, "ground_state": {"method": "r²SCAN", "program": "our DFT code", "energy_above_hull_meV_per_atom": 43, "magnetic_order": "none"}, "notes_on_the_results": {"notes": ["The rest of the states lies in shells that aren't named, such as most elements' outer s, or in no orbital, as between the atoms. At the conduction-band bottom it is so large that the named shells are a poor description. Most metals' empty p shells aren't projected on, so their neighbours' counts and shares take in part of that weight.", "The remaining notes are on the crystal's structure and ground state.", "The crystal lies 43 meV per atom above another structure of this formula, one from Alexandria in space group P4_122."]}, "run_times": {"this_property": ["Our DFT code, r²SCAN single point with density of states (14 atoms, 120 k-points, 1,188-point k-mesh for the density of states): 15 s on 16 vCPUs (AMD EPYC)."]}}